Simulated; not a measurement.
{"material": "amorphous Si₀.₇Ca₀.₃O₁.₇ on Si", "family": "amorphous insulators on silicon, germanium and other cubic channels", "design": {"channel": "Si", "host": "Si", "guest": "Ca", "share": 0.3, "nitrogen": 0}, "what": "one periodic stack of amorphous Si₀.₇Ca₀.₃O₁.₇ and Si(001), with two interfaces", "formula": "Ca14O96Si121", "method": "A stack is periodic, with two abrupt interfaces on Si(001), and has no native oxide, interlayer, hydrogen or fixed charge. The insulator has just enough extra anions to take the electrons of the faces' cut bonds. The insulator was melted and quenched between the faces by the learned potential PET-MAD, with every mass set to 25 u, under restraints that keep the channel whole, its back bonds free of anions, the anions apart and the film unpolarised. Then r²SCAN relaxed it for up to about eight steps at one k-point, with the channel's inner planes held, and lined up the two sides by the potentials at their atoms. The insulator's edges are medians over 6 cells of the glass alone, which PET-MAD quenched and r²SCAN relaxed. They are from PBE0 with 1/ε∞ of exact exchange, in one snapshot of PET-MAD's zero-point and 300 K vibrations. The channel's edges are HSE06's at r²SCAN's lattice, with the valence edge raised as spin–orbit coupling raises r²SCAN's. The code is our DFT code, but for the channel's lattice and spin–orbit shift and the glass's ε∞, which are VASP's.", "check_against_measurements": {"summary": "This method failed its check, against internal photoemission from one group on 12 channels and photoemission from seven groups on silicon. Between channels, a change in the insulator's conduction edge over the channel's valence edge was 0.68 eV off (root mean square), where 0.5 was allowed and predicting no change gives 0.70. A change of insulator was 0.69 eV off for electrons, against 0.64, and 0.87 for holes, against 0.92. Without silica, both were about twice as far off as predicting no change. Against internal photoemission, the conduction edges of insulators other than silica lay 0.5 eV too low on silicon, on average, and 0.5 eV too high on germanium. Barriers for holes were 0.7 eV too high on average, and Al₂O₃'s and HfO₂'s on silicon 0.9 to 2.3 eV too high. Nine of the alloy channels weren't compared, SiGe among them. The channel's gap, which the barrier for electrons subtracts, is unchecked, as are the density, the permittivity and the bonds.", "properties": {}}, "caveats": ["The potential feels no long-range field, and it sets where the ions near the interface end up, and so the interface's dipole. Melting eight pairs again in r²SCAN moved their mean barriers by up to 0.7 eV, and the standard errors leave that out.", "A stack has a gap if r²SCAN gives it over 0.3 eV at its one k-point. The others are averaged in, and the mean is unsound if they are the majority.", "By our own rule, a cell is partly crystallised if its cations' strongest Bragg peak is over half a perfect crystal's. Glassy ones have 0.15 to 0.4 of it, and some lie between.", "The hybrid's gaps of these glasses can miss those of real films by about 2 eV either way. Silica's is 9.9 eV against a measured 8.9 (Afanas'ev and Stesmans, 2000)."], "against_photoemission": "This very pair wasn't compared. In the check's SiO₂ on Si, the insulator's conduction edge over the channel's valence edge is 0.11 eV below the median of 3 series of measurements (whose values span 0.2 eV), and the barrier for holes is 1.13 eV above the median of 5 series of measurements (whose values span 0.5 eV). This design may miss by another amount.", "this_stack": {"electron_barrier_ev": 1.698, "hole_barrier_ev": 5.408, "r2scan_gap_at_one_k_point_ev": 1.308}, "mean_of_all_stacks": {"electron_barrier_ev": 2.419, "hole_barrier_ev": 4.687, "percent_with_a_gap": 100.0}, "partly_crystallised": false, "strongest_bragg_peak_of_the_cations": 0.178, "mean_atom_of_the_channel_faces": {"bonds_to_insulator_anions": 2.062, "bonds_to_insulator_cations": 0.0, "bonds_along_the_face": 0.0, "share_with_under_four_bonds": 0.0}, "largest_force_left_ev_angstrom": 0.075, "quench_ps": 13.8, "structure_from_learned_potential": {"lattice_angstrom": [[10.88, 0.0, 0.0], [0.0, 10.88, 0.0], [0.0, 0.0, 32.133]], "sites_fractional": [["Si", 0.0029, 0.0476, 0.4284], ["Si", 0.2346, 0.2233, 0.4203], ["Si", 0.0151, 0.4914, 0.4226], ["Si", 0.2722, 0.806, 0.4252], ["Si", 0.5048, 0.0103, 0.4291], ["Si", 0.7153, 0.2379, 0.4198], ["Si", 0.5131, 0.5312, 0.4155], ["Si", 0.7246, 0.7297, 0.4185], ["Si", 0.1314, 0.3697, 0.379], ["Si", 0.3788, 0.1173, 0.3808], ["Si", 0.1113, 0.8899, 0.3855], ["Si", 0.3626, 0.6439, 0.3818], ["Si", 0.6171, 0.3807, 0.3771], ["Si", 0.8694, 0.1389, 0.3805], ["Si", 0.6225, 0.8844, 0.3827], ["Si", 0.8753, 0.6158, 0.3819], ["Si", 0.0003, 0.2521, 0.3376], ["Si", 0.2459, 0.9985, 0.3394], ["Si", 0.9994, 0.7508, 0.3412], ["Si", 0.2516, 0.5045, 0.3391], ["Si", 0.4951, 0.2483, 0.3379], ["Si", 0.7519, 0.0019, 0.3395], ["Si", 0.5004, 0.7557, 0.3392], ["Si", 0.7515, 0.4989, 0.3374], ["Si", 0.125, 0.125, 0.2963], ["Si", 0.375, 0.375, 0.2963], ["Si", 0.125, 0.625, 0.2963], ["Si", 0.375, 0.875, 0.2963], ["Si", 0.625, 0.125, 0.2963], ["Si", 0.875, 0.375, 0.2963], ["Si", 0.625, 0.625, 0.2963], ["Si", 0.875, 0.875, 0.2963], ["Si", 0.0, 0.0, 0.2539], ["Si", 0.25, 0.25, 0.2539], ["Si", 0.0, 0.5, 0.2539], ["Si", 0.25, 0.75, 0.2539], ["Si", 0.5, 0.0, 0.2539], ["Si", 0.75, 0.25, 0.2539], ["Si", 0.5, 0.5, 0.2539], ["Si", 0.75, 0.75, 0.2539], ["Si", 0.125, 0.375, 0.2116], ["Si", 0.375, 0.125, 0.2116], ["Si", 0.125, 0.875, 0.2116], ["Si", 0.375, 0.625, 0.2116], ["Si", 0.625, 0.375, 0.2116], ["Si", 0.875, 0.125, 0.2116], ["Si", 0.625, 0.875, 0.2116], ["Si", 0.875, 0.625, 0.2116], ["Si", 0.0, 0.25, 0.1693], ["Si", 0.25, 0.0, 0.1693], ["Si", 0.0, 0.75, 0.1693], ["Si", 0.25, 0.5, 0.1693], ["Si", 0.5, 0.25, 0.1693], ["Si", 0.75, 0.0, 0.1693], ["Si", 0.5, 0.75, 0.1693], ["Si", 0.75, 0.5, 0.1693], ["Si", 0.125, 0.125, 0.127], ["Si", 0.375, 0.375, 0.127], ["Si", 0.125, 0.625, 0.127], ["Si", 0.375, 0.875, 0.127], ["Si", 0.625, 0.125, 0.127], ["Si", 0.875, 0.375, 0.127], ["Si", 0.625, 0.625, 0.127], ["Si", 0.875, 0.875, 0.127], ["Si", 0.0048, 0.9937, 0.0845], ["Si", 0.2562, 0.2489, 0.0829], ["Si", 0.0022, 0.4977, 0.0835], ["Si", 0.2539, 0.7492, 0.0832], ["Si", 0.5005, 0.9962, 0.0825], ["Si", 0.753, 0.2512, 0.0867], ["Si", 0.5, 0.4979, 0.0824], ["Si", 0.7526, 0.7502, 0.0834], ["Si", 0.1307, 0.3746, 0.0407], ["Si", 0.3804, 0.1228, 0.0382], ["Si", 0.1331, 0.8734, 0.0395], ["Si", 0.3735, 0.6247, 0.0381], ["Si", 0.638, 0.3748, 0.0425], ["Si", 0.883, 0.1303, 0.0469], ["Si", 0.6281, 0.8731, 0.0389], ["Si", 0.8803, 0.6255, 0.041], ["Si", 0.0239, 0.2262, 0.0011], ["Si", 0.2327, 0.0185, 0.9946], ["Si", 0.0246, 0.7305, 0.9982], ["Si", 0.2259, 0.5221, 0.9955], ["Si", 0.5374, 0.2297, 0.0013], ["Si", 0.7423, 0.0303, 0.0049], ["Si", 0.5272, 0.719, 0.9963], ["Si", 0.743, 0.5152, 0.9974], ["O", 0.8778, 0.9196, 0.89], ["Ca", 0.5715, 0.6974, 0.5856], ["Si", 0.1901, 0.5482, 0.779], ["Si", 0.5689, 0.1256, 0.5143], ["O", 0.495, 0.2953, 0.9576], ["O", 0.0364, 0.559, 0.6194], ["O", 0.6242, 0.6071, 0.9946], ["Si", 0.3118, 0.8161, 0.6257], ["Si", 0.8399, 0.4065, 0.4891], ["O", 0.8283, 0.9913, 0.9657], ["O", 0.2483, 0.1626, 0.6608], ["O", 0.0877, 0.0332, 0.7032], ["O", 0.622, 0.1251, 0.4281], ["O", 0.1134, 0.5961, 0.4391], ["Si", 0.6112, 0.2897, 0.7165], ["Si", 0.0842, 0.4077, 0.6082], ["Ca", 0.561, 0.1947, 0.6272], ["O", 0.3749, 0.9578, 0.8713], ["O", 0.7425, 0.7846, 0.9403], ["Ca", 0.3163, 0.2387, 0.5683], ["O", 0.1514, 0.1576, 0.7777], ["O", 0.1244, 0.1337, 0.4383], ["Si", 0.2673, 0.7028, 0.8512], ["O", 0.2001, 0.7395, 0.6039], ["O", 0.2441, 0.9283, 0.6511], ["O", 0.4062, 0.3807, 0.8873], ["O", 0.718, 0.1033, 0.5153], ["O", 0.2961, 0.5679, 0.8713], ["Si", 0.1583, 0.0475, 0.6592], ["Si", 0.4667, 0.2589, 0.9104], ["O", 0.9692, 0.2812, 0.9607], ["Si", 0.9369, 0.4803, 0.7986], ["O", 0.5653, 0.6111, 0.6526], ["Ca", 0.1863, 0.7837, 0.7188], ["O", 0.6575, 0.6127, 0.8053], ["Si", 0.3989, 0.4396, 0.7375], ["Ca", 0.7291, 0.9889, 0.8464], ["O", 0.4139, 0.8541, 0.593], ["O", 0.0537, 0.9305, 0.7714], ["O", 0.5319, 0.2625, 0.4962], ["O", 0.6609, 0.6273, 0.8858], ["O", 0.7776, 0.696, 0.5442], ["O", 0.6295, 0.3797, 0.6754], ["O", 0.435, 0.5735, 0.7198], ["Ca", 0.9862, 0.5313, 0.6932], ["O", 0.4116, 0.743, 0.8398], ["O", 0.792, 0.485, 0.9527], ["Si", 0.8041, 0.367, 0.5887], ["O", 0.973, 0.4149, 0.4651], ["O", 0.5037, 0.0221, 0.4831], ["O", 0.3197, 0.3543, 0.7076], ["Si", 0.9005, 0.9458, 0.7662], ["Si", 0.8351, 0.6777, 0.4974], ["Si", 0.1238, 0.6643, 0.4838], ["Ca", 0.4744, 0.5203, 0.8328], ["O", 0.9681, 0.7832, 0.592], ["O", 0.2687, 0.9746, 0.9472], ["Si", 0.8092, 0.2261, 0.7796], ["O", 0.2799, 0.4753, 0.9503], ["O", 0.592, 0.2173, 0.8858], ["Ca", 0.0955, 0.2345, 0.84], ["O", 0.5562, 0.1603, 0.7019], ["O", 0.9242, 0.0351, 0.472], ["O", 0.1995, 0.5859, 0.5164], ["Ca", 0.7459, 0.7051, 0.7493], ["O", 0.7409, 0.8384, 0.6097], ["O", 0.1142, 0.2633, 0.5848], ["O", 0.9355, 0.3677, 0.6129], ["O", 0.6613, 0.4199, 0.8507], ["O", 0.4626, 0.4676, 0.4581], ["O", 0.1263, 0.1213, 0.989], ["Si", 0.0737, 0.1218, 0.576], ["O", 0.1942, 0.0612, 0.5551], ["O", 0.1503, 0.379, 0.8868], ["O", 0.9485, 0.1219, 0.5487], ["O", 0.3228, 0.4682, 0.781], ["O", 0.8454, 0.8923, 0.7238], ["O", 0.876, 0.0952, 0.7729], ["Si", 0.8324, 0.8105, 0.5726], ["O", 0.9026, 0.5613, 0.7598], ["O", 0.039, 0.7478, 0.6682], ["O", 0.539, 0.9421, 0.8081], ["O", 0.4083, 0.6101, 0.561], ["Ca", 0.4873, 0.9784, 0.7412], ["O", 0.7868, 0.5448, 0.4823], ["O", 0.7234, 0.2492, 0.596], ["Si", 0.2803, 0.0351, 0.9006], ["O", 0.7462, 0.2754, 0.7376], ["O", 0.7059, 0.2018, 0.816], ["O", 0.5568, 0.7855, 0.7147], ["Si", 0.857, 0.048, 0.5174], ["O", 0.4904, 0.1102, 0.557], ["Si", 0.0637, 0.7032, 0.6206], ["Si", 0.2967, 0.5262, 0.5491], ["Ca", 0.9425, 0.4152, 0.9156], ["Ca", 0.0413, 0.9004, 0.8505], ["O", 0.845, 0.8723, 0.8048], ["Si", 0.4756, 0.8789, 0.8475], ["Si", 0.625, 0.7476, 0.9138], ["O", 0.5936, 0.8555, 0.8795], ["O", 0.8443, 0.2686, 0.8772], ["Si", 0.6836, 0.5121, 0.6571], ["O", 0.7815, 0.7743, 0.4637], ["O", 0.7648, 0.3053, 0.4627], ["O", 0.3095, 0.2756, 0.461], ["O", 0.2811, 0.9603, 0.7446], ["O", 0.1191, 0.622, 0.9814], ["O", 0.1562, 0.0626, 0.8751], ["O", 0.9842, 0.6913, 0.4997], ["Si", 0.7227, 0.5589, 0.8457], ["O", 0.3618, 0.7364, 0.6664], ["O", 0.9062, 0.3312, 0.7946], ["Si", 0.8613, 0.8753, 0.9368], ["O", 0.05, 0.0542, 0.623], ["O", 0.8394, 0.3862, 0.5387], ["O", 0.3586, 0.1612, 0.908], ["O", 0.2072, 0.4603, 0.5823], ["O", 0.2097, 0.7843, 0.4732], ["O", 0.5075, 0.7405, 0.9449], ["O", 0.5238, 0.3665, 0.75], ["O", 0.3548, 0.4001, 0.5262], ["Si", 0.2717, 0.4461, 0.9012], ["Si", 0.4857, 0.6819, 0.6895], ["O", 0.6364, 0.1238, 0.9865], ["O", 0.3829, 0.8992, 0.4364], ["Si", 0.2785, 0.3101, 0.6617], ["O", 0.3863, 0.318, 0.628], ["O", 0.872, 0.5347, 0.8422], ["O", 0.087, 0.4695, 0.8046], ["O", 0.7819, 0.5768, 0.6861], ["O", 0.1805, 0.7861, 0.8764], ["Si", 0.4186, 0.3509, 0.484], ["Ca", 0.3477, 0.9403, 0.5308], ["Si", 0.7088, 0.28, 0.8614], ["O", 0.7245, 0.4893, 0.6083], ["Si", 0.1547, 0.0358, 0.752], ["O", 0.2144, 0.6771, 0.8033], ["O", 0.9755, 0.797, 0.9554], ["O", 0.158, 0.5807, 0.7322], ["Ca", 0.8908, 0.9005, 0.6583], ["O", 0.6116, 0.6358, 0.4294], ["O", 0.1463, 0.3806, 0.6549], ["O", 0.8488, 0.9124, 0.5369]]}, "structure_after_r2scan": {"lattice_angstrom": [[10.88, 0.0, 0.0], [0.0, 10.88, 0.0], [0.0, 0.0, 32.133]], "sites_fractional": [["Si", 0.0048, 0.0456, 0.4278], ["Si", 0.2331, 0.222, 0.4209], ["Si", 0.0135, 0.4888, 0.423], ["Si", 0.2715, 0.8047, 0.426], ["Si", 0.5053, 0.0088, 0.4298], ["Si", 0.7136, 0.2365, 0.4196], ["Si", 0.5143, 0.531, 0.4161], ["Si", 0.725, 0.7264, 0.4195], ["Si", 0.1315, 0.3691, 0.3797], ["Si", 0.377, 0.1163, 0.3818], ["Si", 0.1118, 0.8884, 0.386], ["Si", 0.3633, 0.6435, 0.383], ["Si", 0.616, 0.3804, 0.3774], ["Si", 0.8695, 0.138, 0.3812], ["Si", 0.6236, 0.8818, 0.3838], ["Si", 0.8743, 0.6139, 0.3827], ["Si", 0.0, 0.2514, 0.3377], ["Si", 0.2458, 0.9979, 0.3393], ["Si", 0.9993, 0.7493, 0.3414], ["Si", 0.2521, 0.5048, 0.3394], ["Si", 0.494, 0.2473, 0.3381], ["Si", 0.7513, 0.001, 0.3397], ["Si", 0.5005, 0.755, 0.3395], ["Si", 0.7508, 0.4981, 0.3374], ["Si", 0.125, 0.125, 0.2963], ["Si", 0.375, 0.375, 0.2963], ["Si", 0.125, 0.625, 0.2963], ["Si", 0.375, 0.875, 0.2963], ["Si", 0.625, 0.125, 0.2963], ["Si", 0.875, 0.375, 0.2963], ["Si", 0.625, 0.625, 0.2963], ["Si", 0.875, 0.875, 0.2963], ["Si", 0.0, 0.0, 0.2539], ["Si", 0.25, 0.25, 0.2539], ["Si", 0.0, 0.5, 0.2539], ["Si", 0.25, 0.75, 0.2539], ["Si", 0.5, 0.0, 0.2539], ["Si", 0.75, 0.25, 0.2539], ["Si", 0.5, 0.5, 0.2539], ["Si", 0.75, 0.75, 0.2539], ["Si", 0.125, 0.375, 0.2116], ["Si", 0.375, 0.125, 0.2116], ["Si", 0.125, 0.875, 0.2116], ["Si", 0.375, 0.625, 0.2116], ["Si", 0.625, 0.375, 0.2116], ["Si", 0.875, 0.125, 0.2116], ["Si", 0.625, 0.875, 0.2116], ["Si", 0.875, 0.625, 0.2116], ["Si", 0.0, 0.25, 0.1693], ["Si", 0.25, 0.0, 0.1693], ["Si", 0.0, 0.75, 0.1693], ["Si", 0.25, 0.5, 0.1693], ["Si", 0.5, 0.25, 0.1693], ["Si", 0.75, 0.0, 0.1693], ["Si", 0.5, 0.75, 0.1693], ["Si", 0.75, 0.5, 0.1693], ["Si", 0.125, 0.125, 0.127], ["Si", 0.375, 0.375, 0.127], ["Si", 0.125, 0.625, 0.127], ["Si", 0.375, 0.875, 0.127], ["Si", 0.625, 0.125, 0.127], ["Si", 0.875, 0.375, 0.127], ["Si", 0.625, 0.625, 0.127], ["Si", 0.875, 0.875, 0.127], ["Si", 0.0041, 0.9931, 0.0854], ["Si", 0.2547, 0.2491, 0.0833], ["Si", 0.0023, 0.498, 0.0842], ["Si", 0.2537, 0.748, 0.0836], ["Si", 0.4992, 0.9964, 0.0831], ["Si", 0.7525, 0.2499, 0.0868], ["Si", 0.5006, 0.4967, 0.0827], ["Si", 0.7517, 0.7496, 0.0838], ["Si", 0.1265, 0.3723, 0.0412], ["Si", 0.3774, 0.1216, 0.0389], ["Si", 0.1303, 0.8719, 0.0407], ["Si", 0.3712, 0.6206, 0.0385], ["Si", 0.6364, 0.3725, 0.0424], ["Si", 0.8793, 0.1245, 0.0476], ["Si", 0.6235, 0.8702, 0.0398], ["Si", 0.8789, 0.6242, 0.0419], ["Si", 0.018, 0.2226, 0.0032], ["Si", 0.2277, 0.0172, 0.997], ["Si", 0.0219, 0.7297, 0.0], ["Si", 0.2212, 0.5194, 0.997], ["Si", 0.5343, 0.2266, 0.0025], ["Si", 0.7368, 0.0249, 0.0063], ["Si", 0.5258, 0.714, 0.9979], ["Si", 0.7444, 0.5124, 0.9989], ["O", 0.8713, 0.9147, 0.8908], ["Ca", 0.5701, 0.6939, 0.5842], ["Si", 0.1851, 0.5322, 0.7782], ["Si", 0.5734, 0.1211, 0.5149], ["O", 0.491, 0.2882, 0.9578], ["O", 0.0376, 0.5475, 0.619], ["O", 0.6257, 0.6052, 0.9972], ["Si", 0.3114, 0.8061, 0.6228], ["Si", 0.8394, 0.4006, 0.4892], ["O", 0.8147, 0.9802, 0.9661], ["O", 0.2381, 0.1489, 0.668], ["O", 0.0811, 0.0034, 0.7018], ["O", 0.62, 0.125, 0.4303], ["O", 0.1111, 0.5925, 0.4409], ["Si", 0.6078, 0.277, 0.7159], ["Si", 0.0874, 0.3952, 0.6078], ["Ca", 0.562, 0.1758, 0.6256], ["O", 0.3708, 0.9441, 0.8753], ["O", 0.7431, 0.7676, 0.938], ["Ca", 0.3213, 0.2271, 0.5642], ["O", 0.1444, 0.1394, 0.7754], ["O", 0.124, 0.133, 0.4405], ["Si", 0.2552, 0.6904, 0.8504], ["O", 0.1956, 0.732, 0.6031], ["O", 0.2486, 0.9171, 0.6505], ["O", 0.3974, 0.3733, 0.8883], ["O", 0.7225, 0.0998, 0.5157], ["O", 0.2839, 0.5565, 0.871], ["Si", 0.1567, 0.0314, 0.6589], ["Si", 0.4582, 0.2512, 0.9111], ["O", 0.954, 0.2703, 0.963], ["Si", 0.9318, 0.462, 0.7982], ["O", 0.5654, 0.5976, 0.6511], ["Ca", 0.1905, 0.7639, 0.7163], ["O", 0.6509, 0.6013, 0.8047], ["Si", 0.3968, 0.4279, 0.7367], ["Ca", 0.7201, 0.9749, 0.8474], ["O", 0.412, 0.8468, 0.5901], ["O", 0.045, 0.9146, 0.772], ["O", 0.5305, 0.2581, 0.4984], ["O", 0.6511, 0.6091, 0.8852], ["O", 0.7743, 0.695, 0.5454], ["O", 0.6244, 0.3662, 0.6747], ["O", 0.43, 0.5613, 0.7181], ["Ca", 0.9834, 0.5159, 0.6917], ["O", 0.3998, 0.7322, 0.8403], ["O", 0.791, 0.4852, 0.9534], ["Si", 0.8076, 0.3512, 0.5883], ["O", 0.9723, 0.4109, 0.4657], ["O", 0.5074, 0.0175, 0.4844], ["O", 0.3195, 0.3411, 0.7072], ["Si", 0.8925, 0.9285, 0.7665], ["Si", 0.8351, 0.6736, 0.4987], ["Si", 0.1226, 0.6605, 0.4852], ["Ca", 0.4662, 0.5135, 0.8346], ["O", 0.9622, 0.7737, 0.5943], ["O", 0.2612, 0.9685, 0.9494], ["Si", 0.8034, 0.2104, 0.7794], ["O", 0.2705, 0.4707, 0.9509], ["O", 0.5786, 0.2066, 0.8844], ["Ca", 0.1043, 0.2228, 0.8387], ["O", 0.5545, 0.1461, 0.7023], ["O", 0.9274, 0.0259, 0.472], ["O", 0.1987, 0.5822, 0.5179], ["Ca", 0.741, 0.6855, 0.7474], ["O", 0.7384, 0.8369, 0.6111], ["O", 0.1217, 0.2497, 0.586], ["O", 0.9396, 0.3552, 0.6121], ["O", 0.6516, 0.4058, 0.848], ["O", 0.4648, 0.4648, 0.4588], ["O", 0.1238, 0.1216, 0.99], ["Si", 0.0786, 0.1106, 0.5749], ["O", 0.1986, 0.0496, 0.554], ["O", 0.1427, 0.3657, 0.888], ["O", 0.954, 0.1179, 0.5477], ["O", 0.32, 0.4556, 0.7804], ["O", 0.8388, 0.8721, 0.7244], ["O", 0.867, 0.0785, 0.7718], ["Si", 0.8296, 0.8082, 0.5737], ["O", 0.8981, 0.5417, 0.7591], ["O", 0.039, 0.733, 0.6687], ["O", 0.5268, 0.9321, 0.8094], ["O", 0.4052, 0.6022, 0.5647], ["Ca", 0.4816, 0.9643, 0.7416], ["O", 0.7865, 0.5397, 0.4856], ["O", 0.7316, 0.2322, 0.5989], ["Si", 0.2745, 0.0256, 0.9026], ["O", 0.7424, 0.264, 0.7377], ["O", 0.699, 0.186, 0.8154], ["O", 0.552, 0.7702, 0.714], ["Si", 0.8608, 0.0432, 0.5169], ["O", 0.5002, 0.1055, 0.5587], ["Si", 0.0613, 0.6921, 0.6205], ["Si", 0.2961, 0.5192, 0.5495], ["Ca", 0.9322, 0.3984, 0.9167], ["Ca", 0.0322, 0.8949, 0.8512], ["O", 0.8368, 0.8595, 0.8059], ["Si", 0.4666, 0.8661, 0.8489], ["Si", 0.6215, 0.7311, 0.9139], ["O", 0.5875, 0.8376, 0.879], ["O", 0.8295, 0.2551, 0.8784], ["Si", 0.6813, 0.4963, 0.6556], ["O", 0.7821, 0.7707, 0.4653], ["O", 0.7614, 0.3021, 0.4632], ["O", 0.3096, 0.2709, 0.4623], ["O", 0.2741, 0.9394, 0.7451], ["O", 0.1164, 0.6213, 0.9835], ["O", 0.1533, 0.0518, 0.8753], ["O", 0.9843, 0.6868, 0.5029], ["Si", 0.7156, 0.5442, 0.8446], ["O", 0.3623, 0.7231, 0.6631], ["O", 0.9023, 0.3127, 0.7953], ["Si", 0.8552, 0.8669, 0.9374], ["O", 0.053, 0.041, 0.6218], ["O", 0.8391, 0.3722, 0.5387], ["O", 0.3497, 0.1538, 0.9088], ["O", 0.2085, 0.4495, 0.5824], ["O", 0.2084, 0.781, 0.4749], ["O", 0.506, 0.7292, 0.9458], ["O", 0.5219, 0.3554, 0.7494], ["O", 0.3578, 0.3974, 0.5264], ["Si", 0.262, 0.4374, 0.9023], ["Si", 0.4834, 0.6679, 0.6873], ["O", 0.633, 0.1206, 0.988], ["O", 0.3796, 0.8981, 0.4416], ["Si", 0.2751, 0.2928, 0.662], ["O", 0.3809, 0.2903, 0.6277], ["O", 0.8651, 0.5179, 0.8413], ["O", 0.0828, 0.4524, 0.8041], ["O", 0.7786, 0.5591, 0.6856], ["O", 0.1662, 0.7731, 0.875], ["Si", 0.4202, 0.3476, 0.4837], ["Ca", 0.3421, 0.9242, 0.5224], ["Si", 0.6969, 0.2664, 0.8604], ["O", 0.7259, 0.4721, 0.6078], ["Si", 0.1469, 0.0148, 0.7509], ["O", 0.2074, 0.6617, 0.8022], ["O", 0.9723, 0.7957, 0.957], ["O", 0.1531, 0.5632, 0.7313], ["Ca", 0.8931, 0.8909, 0.6594], ["O", 0.6125, 0.6335, 0.4326], ["O", 0.1466, 0.3693, 0.655], ["O", 0.8527, 0.9109, 0.5392]]}, "definitions": "The barrier for holes is the channel's valence edge less the insulator's, and that for electrons is the insulator's conduction edge less the channel's. By our own rule, the glass's valence edge passes over one filled level for every 20 anions, which in oxides usually puts it 0.2 to 0.7 eV under the highest, and with nitrogen can put it further. Its conduction edge passes over up to as many empty levels that are spread over fewer than ten atoms.", "run_times": ["r²SCAN and HSE06 on the channel's crystal in our DFT code (8 atoms): 26 s on 16 vCPUs (Intel Xeon).", "melt, quench and vibrations of the glass with PET-MAD, 6 runs (116 atoms): 2,373 to 3,043 s each on 4 vCPUs (AMD EPYC).", "r²SCAN relaxation of the glass in our DFT code, 6 runs (116 atoms): 282 to 1,093 s each on 16 vCPUs (AMD EPYC, Intel Xeon).", "levels of the glass in our DFT code, once with HSE06 and twice with dielectric-dependent PBE0, 6 runs (116 atoms): 269 to 482 s each on 16 vCPUs (AMD EPYC, Intel Xeon).", "melt and quench of the insulator on the channel with PET-MAD, 10 runs (231 atoms): 1,074 to 1,329 s each on 16 vCPUs (AMD EPYC).", "r²SCAN relaxation of the stack in our DFT code, 10 runs (231 atoms): 132 to 543 s each on 16 vCPUs (AMD EPYC, Intel Xeon)."]}